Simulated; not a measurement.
{"title": "A matched pair for the selective deposition of Ru: Ru(acac)₃, with aniline as the inhibitor, on Ru(0001) and on Si₃N₄", "precursor": "Ru(acac)₃ [tris(acetylacetonato)ruthenium]", "inhibitor": "aniline", "co-reactant": "H₂ [hydrogen]", "series": ["Selective deposition: each precursor, after aniline, on two surfaces. The first is bare Ru(0001), and the second is amorphous Si₃N₄ with 4.3 NH₂ and 4.3 NH per nm²", "Selective deposition: Ru(acac)₃ [tris(acetylacetonato)ruthenium], after each inhibitor, on two surfaces. The first is bare Ru(0001), and the second is amorphous Si₃N₄ with 4.3 NH₂ and 4.3 NH per nm²"], "method": "Plane-wave PAW DFT, on periodic slabs. Learned potentials quenched any glass and proposed the poses and paths, and r²SCAN+rVV10 refined the lowest, so it gives the structures, bond lengths and charges. The other functionals' energies are single points on those structures, with hybrids only where the slab has a gap. A lower pose or path may exist, and only a few sorts of first reaction were searched. On a layer those were up to three sorts at what is left of the surface, and one attack on the inhibitor.", "known_errors": "Such calculations failed our test of whether they predict a measured selectivity. A kinetic rule, which we fixed beforehand, turned their energies into a call of growth on one surface, on the other, or with no selectivity. It was right for 22 of 50 published cases (44%), where always saying “no selectivity” is right for 25. Of the 25 selective cases it got 6 and had 3 backwards, and it called 9 of the other 25 selective. Where all the functionals agreed it was right for 19 of 38. On 24 further cases it got 11, as does that same guess. This tests the slabs, the energies and that rule together, and says nothing of any one energy's accuracy. The simpler comparisons of rates that are given here weren't tested themselves, and neither they nor the methods' agreement should be read as a forecast of whether or where a film grows. Each surface is one small, ideal patch, which is taken to stay as it is. A rate is that of the most reactive site that was found, however scarce, so a face with few such sites can seem as reactive as one with many. Steps, grain boundaries, dirt, later reactions, the precursor's decomposition in the gas and the growth of nuclei are left out, so a ratio of first steps' rates isn't a film's selectivity. This method's transition states missed our check against measurements: r²SCAN+rVV10 put 18 of 19, mostly of small molecules on silicon and metals, lower against the gas than experiments do, and was off by 0.38 eV on average (76% of their mean size, or 3.7 decades in a rate at 250 °C), and rev-vdW-DF2 by 0.30 eV (59%). A second check judged r²SCAN+rVV10's mean errors by pass marks that we fixed beforehand. Its measurements are mostly of small molecules, and its desorptions mostly of weakly bound ones, near 200 K. The 55 free-energy barriers to desorption from metals were 22% off, mostly too high, which passes, but is no better than guessing one value for all (rev-vdW-DF2 was 30% off, mostly too low, and misses). Without Au and Ag r²SCAN+rVV10's error is 32%, which would miss. The 31 on bare oxides and graphite were 18% off, which passes (rev-vdW-DF2 was 29% off, and misses). The 20 prefactors of desorption were 1.5 decades off, mostly too high, which only just passes, but is no better than guessing one value for all. The 16 free-energy barriers to a first reaction on metals were 26% off, mostly too low, which misses (rev-vdW-DF2 was 26% off, mostly too low, and misses). The 14 free-energy barriers to a layer's decomposition on metals were 51% off, mostly too high, which misses, and is no better than guessing one value for all (rev-vdW-DF2 was 50% off, and misses). The worst was four times too high, in a perfect layer that left its fragments no free site, and 3 more layers gave no value. The 10 chances that a precursor reacts at a collision were 4.2 decades off, too high in 8, which misses, and is no better than guessing one value for all (rev-vdW-DF2 was 4.0 decades off, too high in 8, and misses). About half of those references are our estimates from the dose that saturates a face, whereas the calculation is for its best site. The 12 chances that H₂ or CH₄ reacts at a collision with a metal were 1.6 decades off, too high in 12, which passes (rev-vdW-DF2 was 1.0 decades off, too high in 10, and passes). The 43 full layers' densities were 27% off, which misses. On metals the outcome was right for 42 of 43 molecules that react on heating, and 18 of 27 that leave whole, which misses. Another 5 of its slowest cases hadn't ended. No rate was checked for a precursor of Mo, Ru or Hf, on a native oxide, or for any precursor on a layer. The Si₃N₄ slab isn't in its lowest form. The values here count from the slab as it was prepared, unless they say otherwise.", "definitions": "Energies are electronic ones, in eV, with no zero-point term. A binding energy, a top and a reaction energy count from the surface and the molecule apart, and are negative where they lie lower. A reaction's top is its highest saddle, or what stands in for one, and its products may lie higher still. Its barrier is that top above the whole molecule's bound state, as it's given. No barrier was searched between that state and the gas or a path's start, so the desorption barrier is taken as the binding's size. A reaction's values are those of the site where its path was followed, and its product may lie lower at another. A table of the fastest reaction's rates takes each method's own fastest at each temperature. But on a layer each reaction's way in from the gas was followed too, and gives the top where it's the harder step. A layer's loss counts from the intact layer, with any co-reactant apart. It's that of one of the better-held molecules, so a weaker one may go sooner, and the last ones later. A method that has no value for it is given r²SCAN+rVV10's in the fates. Those and the uptakes are a freshly dosed layer's, before any co-reactant. A star marks what is bound to the surface, and ·H a molecule or ligand that has taken up a hydrogen.", "rates": {"about": "Rates are by transition-state theory, from each named method's energies on r²SCAN+rVV10's structures, with a value for each temperature. The spread is the range of the methods' logarithms. rev-vdW-DF2 and optB88-vdW are close kin, so their agreement shows little. Gases are ideal, with their translation, rigid rotation, symmetry number and spin. Calculated vibrations are r²SCAN+rVV10's harmonic ones, of the whole molecule and of the surface's light atoms that it engages. A small imaginary one counts as real, and any under 50 cm⁻¹ is raised to that. Estimated vibrations come from a rule of ours, which turns a gas's rigid motions into soft vibrations and is fitted to calculated ones, so their prefactors are only typical ones. On 919 calculated states, most of them outside that fit, it misses the free energy's thermal part by 12% on average (about 13-fold in a rate at 280 °C), and by far more with bulky ligands, so it's shifted to match a like calculated state where there is one. For a bulky precursor that is bonded or reacting on an insulator's layer, that shift instead comes from fits of ours to how tightly its structure is held, made on about 4,000 calculated states. With each face left out in turn, they miss those states' thermal part by 5% on average (about threefold in a rate at 250 °C). They're less sure in the most crowded states, and at a top that is no saddle. On a conductor's layer the same fits are used, and are less sure, since they were made on insulators. They're corrected there by half of their mean miss on the clean face, for that precursor or else for others. Every site is taken to cover 0.2 nm², to match the calculated one, to ignore its neighbours and to trap each molecule that strikes it while it's empty. Desorption follows from that by detailed balance. “At once” marks a constant over kT/h, about 10¹³ s⁻¹, where this theory fails and no spread is given. A reaction's rate is how fast an unreacted site is converted for good, if that were its only reaction. A product can fall back until its by-product leaves, or until a further step uses it up, which is assumed to take a second. Only the time that a site spends unreacted is counted, so a rate can exceed that step's. A layer's group that leaves as a molecule counts as lost only once it's in the gas. An H atom that splits off an arriving molecule on a metal is assumed not to return. The rate includes the wait for a molecule, so it can't exceed the collisions, and methods that all reach that limit may still differ on the barrier. Tunnelling, other conformers and a weakly bound molecule's free gliding are left out, so the spread isn't the whole error. These are single steps on an ideal face, and not rates of growth.", "celsius": [150, 250, 350], "pressures_Pa": {"precursor": 10, "inhibitor": 100, "co-reactant": 100}}, "surfaces": {"Ru(0001)": {"is": "bare Ru(0001)", "work_function_eV": {"r²SCAN+rVV10": 5.14}}, "Si₃N₄": {"is": "amorphous Si₃N₄ with 4.3 NH₂ and 4.3 NH per nm²", "note": "This is one patch of 1.2 nm² of one glass, whose sites differ from each other and from other patches'. Its top has tetrahedra that share an edge, which may be unusually reactive.", "slab's_band_edges_from_the_vacuum_eV": {"r²SCAN+rVV10": {"highest_filled": -4.53, "lowest_empty": -0.76}, "HSE06-D3(BJ)": {"highest_filled": -5.15, "lowest_empty": -0.75}}}}, "precursor_on_the_clean_surfaces": {"Ru(0001)": {"cell": "1.57 nm², 100 atoms before the gas, 3×3 k-points and 540 eV", "doubts": ["Some of these results are doubtful; see the notes after them."], "whole_molecule": {"held_by": "3 bonds between its Ru and the face's Ru, 5 bonds between its O and the face's Ru and 4 bonds between its C and the face's Ru", "shortest_distances_Å": {"its Ru to the face's Ru": 2.56, "its O to the face's Ru": 2.08, "its C to the face's Ru": 2.2}, "its_most_stretched_bond": "Ru–O, by 118%", "bader_charge_of_the_bound_molecule_e": -1.38, "binding_energy_eV": {"r²SCAN+rVV10": -4.89, "rev-vdW-DF2": -4.02, "optB88-vdW": -3.92, "spread": "0.97 eV (20%)"}, "vibrations": "calculated", "desorption": {"log10_prefactor_per_second_at_250_C": 22.9, "log10_rate_constant_per_second": {"r²SCAN+rVV10": [-36.3, -24.9, -17.3], "rev-vdW-DF2": [-26.0, -16.6, -10.3], "optB88-vdW": [-24.7, -15.5, -9.4], "spread": [11.6, 9.4, 7.9]}}}, "fastest_reaction_by_r²SCAN+rVV10_at_250_C": {"equation": "Ru(acac)₃ → C₁₅H₂₀O₆Ru* + H*, by C–H scission", "doubts": ["Some of these results are doubtful; see the notes after them."], "sort": "scission of one of its C–H bonds", "lengths_at_its_top_Å": {"C–H, parting": 1.4}, "bader_charge_of_the_gas's_atoms_at_its_end_e": -1.54, "vibrations": "calculated", "log10_prefactor_per_second_at_250_C": 12.4, "notes_on_the_results": {"doubts": ["By r²SCAN+rVV10 at 250 °C its H could return within a second, so its rate holds only if that H is carried off.", "Its reaction energy is that of a lower form of the product, to which no way was calculated."]}}, "other_reactions": [{"equation": "Ru(acac)₃ → Ru(acac)₂* + acac*", "doubts": ["Some of these results are doubtful; see the notes after them."], "notes_on_the_results": {"doubts": ["At 250 °C its product mostly falls back.", "Its saddle is that of one stage of the reaction, and wasn't joined to the reactants and the product, so a higher one may lie on the way.", "On its path the molecule comes near its periodic image, so the values include that contact."]}}], "notes_on_the_results": {"doubts": ["The bound molecule comes within 2.9 Å of its periodic image, so its energy includes that contact.", "The bound molecule has a bond far longer than in the gas (Ru–O, by 118%), so it's only loosely called whole. Its binding, and the barriers that count from it, are those of a molecule that has already opened or partly come apart."]}}, "Si₃N₄": {"cell": "2.33 nm², 210 atoms before the gas, 1×1 k-points and 540 eV", "doubts": ["Some of these results are doubtful; see the notes after them."], "whole_molecule": {"held_by": "1 hydrogen bond between its O and the face's H", "shortest_distances_Å": {"its O to the face's H": 2.14}, "bader_charge_of_the_bound_molecule_e": -0.03, "binding_energy_eV": {"r²SCAN+rVV10": -1.18, "rev-vdW-DF2": -0.99, "optB88-vdW": -1.36, "HSE06-D3(BJ)": -1.31, "spread": "0.37 eV (31%)"}, "vibrations": "calculated", "desorption": {"log10_prefactor_per_second_at_250_C": 20.3, "log10_rate_constant_per_second": {"r²SCAN+rVV10": [7.5, 10.0, 11.6], "rev-vdW-DF2": [9.8, 11.8, "at once"], "optB88-vdW": [5.4, 8.3, 10.2], "HSE06-D3(BJ)": [5.9, 8.7, 10.5], "spread": [4.4, 3.5, null]}}}, "fastest_reaction_by_r²SCAN+rVV10_at_250_C": {"equation": "N–H* + Ru(acac)₃ → N–Ru(acac)₂* + Hacac", "sort": "exchange of its acac with the face's N–H", "lengths_at_its_top_Å": {"N–H, parting": 1.03, "H–O, forming": 1.74, "Ru–N, forming": 2.65}, "reaction_energy_with_the_by_product_in_the_gas_eV": {"r²SCAN+rVV10": 0.85, "rev-vdW-DF2": 0.79, "optB88-vdW": 0.59, "HSE06-D3(BJ)": 0.57, "spread": "0.28 eV (33%)"}, "the_same_with_the_product_settled_to_a_lower_form_which_the_rates_do_not_use_eV": {"r²SCAN+rVV10": 0.0, "rev-vdW-DF2": -0.03, "optB88-vdW": -0.18, "HSE06-D3(BJ)": -0.25, "spread": "0.25 eV"}, "desorption_barrier_of_the_by_product_eV": {"r²SCAN+rVV10": 1.43, "rev-vdW-DF2": 1.29, "optB88-vdW": 1.54, "HSE06-D3(BJ)": 1.27, "spread": "0.27 eV (19%)"}, "vibrations": "calculated", "log10_prefactor_per_second_at_250_C": 12.7}, "notes_on_the_results": {"doubts": ["D3's coefficients for Ru switch near these structures, by a step of about 0.13 eV for each such atom, so HSE06-D3(BJ)'s values are less sure."]}}}, "inhibitor_on_the_clean_surfaces": {"Ru(0001)": {"cell": "1.01 nm², 64 atoms before the gas, 3×3 k-points and 510 eV", "whole_molecule": {"held_by": "3 bonds between its C and the face's Ru and 1 bond between its N and the face's Ru", "shortest_distances_Å": {"its C to the face's Ru": 2.15, "its N to the face's Ru": 2.21}, "its_most_stretched_bond": "C–C, by 4%", "bader_charge_of_the_bound_molecule_e": -0.29, "binding_energy_eV": {"r²SCAN+rVV10": -3.48, "rev-vdW-DF2": -3.03, "optB88-vdW": -2.75, "spread": "0.73 eV (21%)"}, "vibrations": "calculated", "desorption": {"log10_prefactor_per_second_at_250_C": 19.0, "log10_rate_constant_per_second": {"r²SCAN+rVV10": [-22.2, -14.3, -8.9], "rev-vdW-DF2": [-16.8, -10.0, -5.3], "optB88-vdW": [-13.5, -7.2, -3.0], "spread": [8.7, 7.1, 5.9]}}}, "fastest_reaction_by_r²SCAN+rVV10_at_250_C": {"equation": "aniline → NHPh* + H*, by N–H scission", "doubts": ["Some of these results are doubtful; see the notes after them."], "sort": "scission of its N–H bond", "lengths_at_its_top_Å": {"N–H, parting": 1.45}, "bader_charge_of_the_gas's_atoms_at_its_end_e": -1.01, "vibrations": "calculated and estimated", "log10_prefactor_per_second_at_250_C": 13.3, "notes_on_the_results": {"doubts": ["By r²SCAN+rVV10 at 250 °C its H could return within a second, so its rate holds only if that H is carried off.", "Its reaction energy is that of a lower form of the product, to which no way was calculated."]}}, "other_reactions": [{"equation": "aniline → C₆H₆N* + H*, by C–H scission"}]}, "Si₃N₄": {"cell": "1.16 nm², 105 atoms before the gas, 1×1 k-points and 510 eV", "whole_molecule": {"held_by": "1 hydrogen bond between its H and the face's N", "shortest_distances_Å": {"its H to the face's N": 2.11}, "bader_charge_of_the_bound_molecule_e": -0.02, "binding_energy_eV": {"r²SCAN+rVV10": -0.89, "rev-vdW-DF2": -0.82, "optB88-vdW": -0.97, "HSE06-D3(BJ)": -0.98, "ωB97M-V": -0.91, "spread": "0.16 eV (18%)"}, "vibrations": "calculated", "desorption": {"log10_prefactor_per_second_at_250_C": 17.1, "log10_rate_constant_per_second": {"r²SCAN+rVV10": [7.8, 9.6, 10.8], "rev-vdW-DF2": [8.7, 10.3, 11.4], "optB88-vdW": [6.8, 8.8, 10.1], "HSE06-D3(BJ)": [6.8, 8.8, 10.1], "ωB97M-V": [7.6, 9.4, 10.7], "spread": [1.9, 1.5, 1.3]}}}, "fastest_reaction_by_r²SCAN+rVV10_at_250_C": {"equation": "aniline → NHPh* + H*, by N–H scission, opening one of the face's Si–N bonds", "sort": "scission of its N–H bond", "lengths_at_its_top_Å": {"N–H, parting": 1.36, "N–Si, parting": 1.89, "H–N, forming": 1.26, "N–Si, forming": 2.05}, "bader_charge_of_the_gas's_atoms_at_its_end_e": -0.46, "vibrations": "calculated", "log10_prefactor_per_second_at_250_C": 11.9}, "other_reactions": [{"equation": "NH₂* + aniline → NHPh* + NH₃", "r²SCAN+rVV10": {"reaction_energy_with_the_by_product_in_the_gas_eV": -0.27}}]}}, "inhibitor_layers": {"Ru(0001)": {"form": "a layer of C₆H₆N from aniline, held by N–Ru and C–Ru bonds (aniline → C₆H₆N* + ½ H₂)", "molecules_in_the_cell": 3, "molecules_per_nm2": 1.9, "height_Å": 2.6, "bonds_to_the_face": {"N–Ru": {"for_each_molecule": 1.0, "mean_Å": 2.14}, "C–Ru": {"for_each_molecule": 4.7, "mean_Å": 2.28}}, "share_of_the_face_hidden_from_above": 0.74, "widest_opening_from_above_Å": 3.6, "widest_opening_with_one_missing_Å": 6.8, "energy_of_adding_the_first_eV": {"r²SCAN+rVV10": -2.85, "rev-vdW-DF2": -2.47, "optB88-vdW": -2.26, "spread": "0.59 eV (21%)"}, "loss_by_H₂": {"equation": "C₆H₆N* + H₂ → aniline + H*", "doubts": ["Some of these results are doubtful; see the notes after them."], "note": "In r²SCAN+rVV10 its top is crossed far faster than this, and the rate is set by the escape of what leaves.", "reaction_energy_with_the_by_product_adsorbed_eV": {"rev-vdW-DF2": -0.86, "optB88-vdW": -0.77}, "reaction_energy_with_the_by_product_in_the_gas_eV": {"r²SCAN+rVV10": 1.84, "rev-vdW-DF2": 1.58, "optB88-vdW": 1.45, "spread": "0.39 eV (21%)"}, "vibrations": "calculated", "log10_rate_per_molecule_per_second": {"r²SCAN+rVV10": [-14.5, -9.3, -6.3], "rev-vdW-DF2": [-10.7, -6.8, -4.2], "optB88-vdW": [-9.2, -5.6, -3.2], "spread": [5.3, 3.7, 3.1]}, "notes_on_the_results": {"doubts": ["The layer is crowded, in that its weakest molecule gains 0.5 eV less than a lone one in r²SCAN+rVV10. Any one molecule's loss can relieve that, so a fast loss may only thin the layer."]}}}, "Si₃N₄": {"no_layer": "No layer was built, since by r²SCAN+rVV10 the whole molecule leaves within a second even at 100 °C, and no reaction that was found would leave a lasting product within an hour at 1 kPa and up to 400 °C."}}, "precursor_on_a_full_layer": {"Ru(0001)": {"cell": "1.57 nm², with 139 atoms in the slab and its layer, 2×2 k-points and a cutoff of 540 eV", "doubts": ["Some of these results are doubtful; see the notes after them."], "whole_molecule": {"held_by": "no bond or hydrogen bond, going by distances", "shortest_distances_Å": {"its H to the face's Ru": 2.47}, "height_of_its_Ru_above_the_undisturbed_layer's_highest_heavy_atom_Å": 3.7, "bader_charge_of_the_bound_molecule_e": -0.1, "binding_energy_eV": {"r²SCAN+rVV10": -1.06, "rev-vdW-DF2": -0.88, "optB88-vdW": -1.26, "spread": "0.38 eV (36%)"}, "vibrations": "estimated", "desorption": {"log10_prefactor_per_second_at_250_C": 19.6, "log10_rate_constant_per_second": {"r²SCAN+rVV10": [8.3, 10.5, 11.9], "rev-vdW-DF2": [10.4, 12.2, "at once"], "optB88-vdW": [5.8, 8.5, 10.3], "spread": [4.6, 3.7, null]}}}, "other_reactions": [{"equation": "Ru(acac)₃ → Ru(acac)₂* + acac*", "doubts": ["Some of these results are doubtful; see the notes after them."], "r²SCAN+rVV10": {"reaction_energy_eV": -0.34}, "notes_on_the_results": {"doubts": ["At 250 °C its product mostly falls back.", "Its saddle wasn't followed down to the reactants and the products."]}}, {"equation": "[C₆H₅N]H* + Ru(acac)₃ → [C₆H₅N]Ru(acac)₂* + Hacac, where the inhibitor's group is in square brackets", "r²SCAN+rVV10": {"reaction_energy_with_the_by_product_in_the_gas_eV": -0.73}}], "notes_on_the_results": {"doubts": ["The whole precursor also has a lower state between the inhibitors. In r²SCAN+rVV10 it lies at -1.39 eV from the gas, and a held structure on that way in at -0.48. The rates don't wait in it, and so may be too high where it's cool."]}}}, "precursor_on_a_layer_with_one_molecule_missing": {"Ru(0001)": {"cell": "1.57 nm², with 126 atoms in the slab and its layer, 2×2 k-points and a cutoff of 540 eV", "not_searched": ["No further reaction was searched, since in the learned potential the precursor reacts freely with the face itself."], "whole_molecule": {"held_by": "bonding of its Ru to the face's Ru, bonding of its C to the face's Ru, bonding of its O to the face's Ru and hydrogen bonding of its O to an inhibitor's H", "shortest_distances_Å": {"its O to the face's Ru": 2.09, "its C to the face's Ru": 2.15, "its Ru to the face's Ru": 2.58}, "height_of_its_Ru_above_the_undisturbed_layer's_highest_heavy_atom_Å": 0.1, "bader_charge_of_the_bound_molecule_e": -1.53, "binding_energy_eV": {"r²SCAN+rVV10": -3.16, "rev-vdW-DF2": -2.55, "optB88-vdW": -2.72, "spread": "0.61 eV (19%)"}, "vibrations": "estimated", "desorption": {"log10_prefactor_per_second_at_250_C": 24.0, "log10_rate_constant_per_second": {"r²SCAN+rVV10": [-13.4, -6.2, -1.4], "rev-vdW-DF2": [-6.1, -0.3, 3.5], "optB88-vdW": [-8.2, -2.0, 2.1], "spread": [7.3, 5.9, 4.9]}}}, "fastest_reaction_by_r²SCAN+rVV10_at_250_C": {"equation": "Ru(acac)₃ → Ru(acac)₂* + acac*", "doubts": ["Some of these results are doubtful; see the notes after them."], "sort": "scission of its Ru–acac bond", "lengths_at_its_top_Å": {"Ru–O, parting": 2.91}, "reaction_energy_eV": {"r²SCAN+rVV10": -2.45, "rev-vdW-DF2": -1.94, "optB88-vdW": -2.19, "spread": "0.51 eV (21%)"}, "vibrations": "estimated", "log10_prefactor_per_second_at_250_C": 13.7, "notes_on_the_results": {"doubts": ["By r²SCAN+rVV10 at 250 °C its product mostly falls back, so its rate rests on the assumed further step, and would be higher if that is quicker, as when its parts move apart on the metal or one of them desorbs."]}}}}, "comparison": {"about": "These are calculated steps on ideal slabs, and no forecast of whether or where a film grows, even where the methods agree. A rule that we built on such steps called 22 of 50 published cases of selective deposition rightly (44%), where always saying “no selectivity” gets 25. What follows comes from the same states as the rates above. The precursor's uptake is how often an empty site gains it for at least a second. Where the bound molecule stays that long, every collision is assumed to count, less any that a calculated saddle before that state turns back. Otherwise it's the collisions times the chance of its likeliest reaction that leaves its central atom there. It has a range where a product can fall back or carry that atom off, or where the whole molecule, if it ignored its neighbours, would fill most sites but leaves within a second, as the further step that uses that state up takes a second or no time. Where r²SCAN+rVV10 has a by-product leave within that second, its calculated exit is the further step, and gives no range. By our own criterion the inhibitor stays where a lone molecule takes the layer's form within 100 s at 100 Pa, and then can't return to the gas within a second. A form that loses an H to a metal, or an acidic one to a bare metallic nitride's N or a metal's adsorbed O (whose hop to the metal is assumed), stays instead unless it's over 0.2 eV uphill in free energy, with that H adsorbed or gone as H₂ at 0.1 Pa, and always where we lack the H's energy. The layer is then taken to be complete, unless heat removes one of its molecules, or takes one over the top of a scission on a metal (other than a β hydrogen's), within a second, which may only thin it, and the precursor then has no rate. Nor has it where a form that wouldn't last crosses such a top, or loses one of two fragments other than H, sooner than it returns to the gas. Otherwise, where no form stays the surface is taken to be clean, though a few molecules may still break there, and where only another form does, whose layer wasn't calculated, the precursor has no rate. A layer is full by our own cut-off on what a further molecule gains, and a missing molecule's site is as it was before the inhibitor came. Further bonds, cross-links and reactions of a molecule's leftover ligands are left out, and only a few sorts of loss were searched. A form that has given off a by-product is assumed not to return, though on a hydroxylated oxide it might, by taking a neighbouring OH's proton.", "the_inhibitor's_fate": {"Ru(0001)": {"note": "These leave out its decomposition, which has no calculated rate.", "r²SCAN+rVV10": ["stays unless it decomposes", "stays unless it decomposes", "stays unless it decomposes"], "rev-vdW-DF2": ["stays unless it decomposes", "stays unless it decomposes", "stays unless it decomposes"], "optB88-vdW": ["stays unless it decomposes", "stays unless it decomposes", "stays unless it decomposes"]}, "Si₃N₄": {"r²SCAN+rVV10": ["reacts too slowly to stay", "reacts too slowly to stay", "reacts too slowly to stay"], "rev-vdW-DF2": ["reacts too slowly to stay", "reacts too slowly to stay", "reacts too slowly to stay"], "optB88-vdW": ["reacts too slowly to stay", "reacts too slowly to stay", "reacts too slowly to stay"], "HSE06-D3(BJ)": ["reacts too slowly to stay", "reacts too slowly to stay", "reacts too slowly to stay"], "ωB97M-V": ["reacts too slowly to stay", "reacts too slowly to stay", "reacts too slowly to stay"]}}, "log10_of_the_precursor's_uptake_on_Ru(0001)_over_that_on_Si₃N₄": {"without the inhibitor": {"r²SCAN+rVV10": [14.2, 13.0, 12.1], "rev-vdW-DF2": [16.0, 14.4, 13.3], "optB88-vdW": [10.5, 10.0, 9.6], "spread": [5.5, 4.4, 3.7]}}, "at_250_C": {"the inhibitor": "By r²SCAN+rVV10, on Ru(0001) the inhibitor stays unless it decomposes, and on Si₃N₄ it reacts too slowly to stay. On Ru(0001) one more molecule would still lower the free energy, by about 0.2 eV, so a real layer may be denser, and may block better. On Ru(0001) no rate is given for the layer's loss by heat. The film's own surface is like Ru(0001), so in this model further doses of the inhibitor would fare on the film as they do there.", "without the inhibitor": "By r²SCAN+rVV10, on Ru(0001) the precursor binds by 4.9 eV and stays, and is assumed to be taken up at every collision, which is an upper limit, as any barrier on its way in is left out. On Ru(0001) its bound state already has a bond far longer than in the gas, and so is partly reacted. On Si₃N₄ the precursor is taken up by reacting (N–H* + Ru(acac)₃ → N–Ru(acac)₂* + Hacac), at about 10^-9 s⁻¹. Its calculated uptake is at least tenfold faster on Ru(0001) by all 3 methods."}}, "run_times": {"about": "Measured hours of all the calculations that this pair draws on, most of which other records share. A card is a GPU.", "programs": ["dft", "dft", "PET-MAD-S 1.6.0", "simple-dftd3 1.7"], "r²SCAN+rVV10": {"core_hours": 6018.55}, "rev-vdW-DF2": {"core_hours": 300.79}, "optB88-vdW": {"core_hours": 325.0}, "HSE06-D3(BJ)": {"core_hours": 90.32, "card_hours": 0.06}, "ωB97M-V": {"core_hours": 55.41, "card_hours": 0.08}, "searches, and other runs": {"core_hours": 691.99, "card_hours": 0.29}}}